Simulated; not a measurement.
{"formula": "MgFe4(PO4)4", "space_group": "P-1", "property": "electric field gradients and quadrupole couplings", "method": {"name": "r²SCAN+U (U = 2.5 eV on Fe)", "program": "dft", "known_error": "In our tests on 74 crystals, none a known magnet or with a U, 83 quadrupole couplings lay typically 10% from the measured ones, but small ones can be far off, and in four salts with nearly degenerate d orbitals Fe's Mössbauer splittings were mostly 1.6 to 3 times too large."}, "notes": ["The gradients are for atoms at rest. Vzz is the tensor's principal value of largest size. A coupling is the size of eQVzz/h, for the isotope's tabulated quadrupole moment Q (Stone, IAEA, INDC(NDS)-0833, 2021). A site's number counts its element's sites in the structure's order.", "The gradients are those of the magnetic state, whose order, uneven filling of the orbitals or slight distortion can give a site a gradient or an asymmetry that the structure's symmetry forbids. Where it makes a site's atoms differ, the largest is given. An NQR line leaves out the hyperfine field of that order, which would split it.", "The remaining notes are on the crystal's structure and ground state.", "In our tests on oxides, the gap in r²SCAN with a U missed measured ones by 0.5 eV on average, and was about as often too wide as too narrow.", "r²SCAN+U can choose the wrong magnetic order, or give one to a crystal that really has none."], "caution": "Some of these results are doubtful; see the notes after them.", "values": {"sites": {"Mg": {"Vzz_1e21_V_per_m2": -1.53, "asymmetry": 0.5, "Vzz_axis": "towards a neighbouring O", "isotope": "25Mg", "quadrupole_coupling_size_MHz": 7.35, "highest_NQR_line_MHz": 2.11}, "Fe1": {"Vzz_1e21_V_per_m2": -9.73, "asymmetry": 0.82}, "Fe2": {"Vzz_1e21_V_per_m2": 5.91, "asymmetry": 0.32}, "P1": {"Vzz_1e21_V_per_m2": 2.85, "asymmetry": 0.54}, "P2": {"Vzz_1e21_V_per_m2": -3.3, "asymmetry": 0.63}, "O1": {"Vzz_1e21_V_per_m2": 8.94, "asymmetry": 0.77, "isotope": "17O", "quadrupole_coupling_size_MHz": 5.53, "highest_NQR_line_MHz": 1.52}, "O2": {"Vzz_1e21_V_per_m2": 9.66, "asymmetry": 0.26, "isotope": "17O", "quadrupole_coupling_size_MHz": 5.98, "highest_NQR_line_MHz": 1.77}, "O3": {"Vzz_1e21_V_per_m2": 8.86, "asymmetry": 0.18, "isotope": "17O", "quadrupole_coupling_size_MHz": 5.49, "highest_NQR_line_MHz": 1.63}, "O4": {"Vzz_1e21_V_per_m2": 8.85, "asymmetry": 0.53, "isotope": "17O", "quadrupole_coupling_size_MHz": 5.48, "highest_NQR_line_MHz": 1.57}, "O5": {"Vzz_1e21_V_per_m2": 7.03, "asymmetry": 0.84, "isotope": "17O", "quadrupole_coupling_size_MHz": 4.35, "highest_NQR_line_MHz": 1.18}, "O6": {"Vzz_1e21_V_per_m2": 9.04, "asymmetry": 0.58, "isotope": "17O", "quadrupole_coupling_size_MHz": 5.6, "highest_NQR_line_MHz": 1.59}, "O7": {"Vzz_1e21_V_per_m2": 9.48, "asymmetry": 0.57, "isotope": "17O", "quadrupole_coupling_size_MHz": 5.87, "highest_NQR_line_MHz": 1.67}, "O8": {"Vzz_1e21_V_per_m2": 9.42, "asymmetry": 0.31, "isotope": "17O", "quadrupole_coupling_size_MHz": 5.83, "highest_NQR_line_MHz": 1.72}}}, "structure": {"cell": {"a": 5.126, "b": 8.257, "c": 8.671, "alpha": 85.71, "beta": 89.14, "gamma": 77.56}, "sites": [["Mg", "1a", 0, 0, 0], ["Fe", "2i", 0.1239, 0.635, 0.0632], ["Fe", "2i", 0.4448, 0.808, 0.5237], ["P", "2i", 0.1113, 0.1974, 0.6409], ["P", "2i", 0.4046, 0.2396, 0.1197], ["O", "2i", 0.0401, 0.172, 0.8116], ["O", "2i", 0.1409, 0.7447, 0.4564], ["O", "2i", 0.2563, 0.1022, 0.117], ["O", "2i", 0.2408, 0.3996, 0.0265], ["O", "2i", 0.2978, 0.3192, 0.6151], ["O", "2i", 0.2865, 0.0373, 0.5773], ["O", "2i", 0.315, 0.7991, 0.9541], ["O", "2i", 0.4336, 0.2933, 0.2844]], "relaxed_in": "r²SCAN+U (U = 2.5 eV on Fe)", "starting_structure": "a calculated one from the Alexandria database"}, "ground_state": {"method": "r²SCAN+U", "program": "dft", "energy_above_hull_meV_per_atom": 86, "magnetic_order": "antiferromagnetic"}, "notes_on_the_results": {"notes": ["Where the asymmetry is near 1, Vzz's sign and axis say little.", "The remaining notes are on the crystal's structure and ground state.", "The electrons with a U may settle in several states, and this is the lowest that a search found in this cell."]}, "run_times": {"this_property": ["r²SCAN+U single point with electric field gradients (25 atoms, 120 k-points, spin-polarised): 1.7 min on 16 vCPUs (AMD EPYC)."]}}